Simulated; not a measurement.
{"formula": "Mn2Ni9In", "space_group": "P4/mmm", "property": "magnetocrystalline anisotropy and orbital moments", "method": {"name": "r²SCAN with spin–orbit coupling, in the projected form, by second variation, summed by tetrahedra", "program": "dft", "known_error": "On 20 ferromagnetic metals in our tests, given their measured structures and orders, it had the measured easy direction for 16 and the anisotropy constant within a factor of two for 10, but another order can reverse its sign. r²SCAN has no unique form for spins that can tilt. On 60 random magnets with small cells, in the DFT code but with smearing, older PAW data and coarser k-meshes, the spin–orbit part in its multicollinear form, which we trust less, differed from the projected form's by a median of 21%, and had the other sign for 6. In the projected form, second variation came within 10% of self-consistent runs for 56 of the 58 of those that had both."}, "notes": ["These values belong to the calculated collinear order, which may well not be the real one, and another order would have others.", "The anisotropy is for 0 K, and includes the dipolar energy. We haven't tested the orbital moments against measurements.", "An element's sites are numbered as they come in the structure.", "The remaining notes are on the crystal's structure and ground state.", "r²SCAN can give a metal moments that are too large, or that the real one lacks, and can choose the wrong order."], "caution": "Some of these results are doubtful; see the notes after them.", "values": {"anisotropy_constant_MJ_per_m3": -0.034, "anisotropy_energy_meV_per_magnetic_atom": -0.003, "easy_plane_at_right_angles_to": "c", "direction_is_clear_of_the_k_point_error": false, "spin_magnetisation_T": 1.0, "orbital_moments_μB": {"spins along c": {"Mn": 0.013, "Ni1": 0.014, "Ni2": 0.039, "Ni3": 0.038, "Ni4": 0.032}, "spins along a": {"Mn": 0.013, "Ni1": 0.025, "Ni2": 0.037, "Ni3": 0.037, "Ni4": 0.03}}}, "structure": {"cell": {"a": 3.609, "c": 10.746}, "sites": [["Mn", "2g", 0, 0, 0.3382], ["Ni", "1c", 0.5, 0.5, 0], ["Ni", "2e", 0, 0.5, 0.5], ["Ni", "2h", 0.5, 0.5, 0.3376], ["Ni", "4i", 0, 0.5, 0.1777], ["In", "1a", 0, 0, 0]], "relaxed_in": "r²SCAN", "starting_structure": "a calculated one from the Alexandria database"}, "ground_state": {"method": "r²SCAN", "program": "dft", "energy_above_hull_meV_per_atom": 32, "magnetic_order": "ferromagnetic", "kind_of_order_is_decided_in_this_method": false}, "notes_on_the_results": {"notes": ["Spin–orbit coupling is added to the collinear state by second variation. In r²SCAN the spin moments within atomic spheres are Mn 3.53, Ni1 0.33, Ni2 0.76, Ni3 0.73, Ni4 0.56, In −0.03 μB. The magnetic atoms are taken to be those of Mn, Ni2, Ni3 and Ni4.", "The spins come out lying in the plane at right angles to c. Along c they cost 0.0030 meV per magnetic atom more, so K = −0.0341 MJ/m³, to within about 0.0235 from the k-points and how they are summed. K is too near its error, so which direction is easier isn't settled.", "In meV per magnetic atom, the energy along a less that along c is made of +0.0076 from spin–orbit coupling in second variation with smearing, −0.0001 from removing the smearing and −0.0104 from the dipolar fields between the atoms (without a sample's shape). Half the change in each element's spin–orbit energy is Mn +0.0013, Ni +0.0063, In −0.0001. That splits what two elements cause together equally between them, and would add up to the first part if second order were exact.", "Orbital moments are means over a site's atoms, projected on orthogonalised (Löwdin) atomic orbitals, in second variation, and positive where parallel to the atom's spin.", "The anisotropy field 2|K|/M would be 0.086 T, but no field, magnetic hardness or energy product is given as a value, since K's sign isn't settled.", "The dipolar part is summed over the spin density of the run without spin–orbit coupling. It leaves out each atom's field on itself, taking an atom to be all the points that lie nearest to it.", "In its projected form, r²SCAN sees the spin density only along the direction that is being tested, so a tilt of the spins away from that direction has no exchange field.", "The finest k-mesh has 2,304 points. The directions' energies are summed on it by tetrahedra, which have no smearing but converge more slowly with the k-mesh. The density, the spin and orbital moments and the elements' shares have a Gaussian smearing of 0.1 eV. The PAW data and the cutoff, of 528 eV, are the defaults of the DFT code.", "The remaining notes are on the crystal's structure and ground state.", "The magnetic order is undecided, since the lowest states are too close to rank with confidence."]}, "run_times": {"this_property": ["r²SCAN single point (12 atoms, 288 k-points, spin-polarised): 21 s on 4 vCPUs (Intel Xeon).", "NumPy and SciPy, dipolar sum over the spin density: 4 s on 4 vCPUs (Intel Xeon).", "r²SCAN single point with force-theorem magnetic anisotropy, continued from the converged state (12 atoms, 288 k-points, 2,304-point k-mesh for the non-self-consistent bands, spin-polarised): 3.8 min on 4 vCPUs (Intel Xeon).", "Together these used 17 vCPU-minutes."]}}